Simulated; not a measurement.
{"formula": "MgF2", "space_group": "Pa-3", "property": "electric field gradients and quadrupole couplings", "method": {"name": "r²SCAN", "program": "dft", "known_error": "In our tests on 74 crystals, 83 quadrupole couplings of various elements lay typically 10% from the measured ones, and within 25% four times in five, though small ones can be far off."}, "notes": ["The gradients are for atoms at rest. Vzz is the tensor's principal value of largest size. A coupling is the size of eQVzz/h, for the isotope's tabulated quadrupole moment Q (Stone, IAEA, INDC(NDS)-0833, 2021).", "The remaining notes are on the crystal's structure and ground state.", "A real form can lie above another if it is made at high pressure or temperature. DFT can also misrank two forms, as r²SCAN puts rutile above anatase, and hcp Co above bcc.", "The gap of a halide in r²SCAN is typically 25 to 35% too narrow, by our tests."], "values": {"sites": {"Mg": {"Vzz_1e21_V_per_m2": 1.36, "asymmetry": 0.0, "Vzz_axis": "along ⟨111⟩", "isotope": "25Mg", "quadrupole_coupling_size_MHz": 6.54, "highest_NQR_line_MHz": 1.96}, "F": {"Vzz_1e21_V_per_m2": -4.88, "asymmetry": 0.0}}}, "measured": ["Measured on MgF2 (P42/mnm): field gradient asymmetry 0.32 (for Mg, at the Mg site, by nuclear magnetic resonance, on a powder).", "Measured on MgF2 (P42/mnm): quadrupole coupling 3.51 MHz (for Mg, for ²⁵Mg, by nuclear magnetic resonance, on a powder)."], "structure": {"cell": {"a": 4.936}, "sites": [["Mg", "4a", 0, 0, 0], ["F", "8c", 0.341, 0.341, 0.341]], "relaxed_in": "r²SCAN", "starting_structure": "a calculated one from the Materials Project"}, "ground_state": {"method": "r²SCAN", "program": "dft", "energy_above_hull_meV_per_atom": 57, "magnetic_order": "none"}, "notes_on_the_results": {"notes": ["Among the atoms of Mg, Vzz lies along 4 different directions.", "The remaining notes are on the crystal's structure and ground state.", "The crystal lies 57 meV per atom above another structure of this formula, one from the Materials Project in space group P4_2/mnm."]}, "run_times": {"this_property": ["r²SCAN single point with electric field gradients (12 atoms, 432 k-points): 4 s on 4 vCPUs (AMD EPYC)."]}}